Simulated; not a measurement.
{"material": "amorphous Mg₀.₆Ga₀.₄O₁.₂ on GaN", "family": "amorphous insulators on GaN and silicon carbide", "design": {"channel": "GaN", "host": "Mg", "guest": "Ga", "share": 0.4, "nitrogen": 0}, "what": "one cell of amorphous Mg₀.₆Ga₀.₄O₁.₂", "formula": "Ga24Mg36O72", "method": "Quenched from the melt with the learned potential PET-MAD, which also gave the vibrations, and relaxed with its cell in r²SCAN (our DFT code). The gap with vibrations is from one snapshot, so its difference from the gap at rest is noisy. A gap is at Γ. It passes over one filled level for every 20 anions, and up to as many empty ones that are spread over fewer than ten atoms. The optical permittivity is from r²SCAN in VASP.", "check_against_measurements": {"summary": "Barriers for holes were compared with 18 photoemission values from three groups, mostly of simple oxides on GaN. A change of insulator within one group's values was 0.63 eV off, against 1.03 eV for predicting no change, but among the metal oxides alone it was hardly better than predicting no change. Barriers for electrons failed the same check (1.6 eV off, no better than no change), and oxynitrides, the interface's own dipole and the other properties are unchecked.", "properties": {"barrier for holes": {"bar": "missed, with an error in a change of 0.63 eV, where 0.5 was allowed and predicting no change gives 1.03", "least_change_taken_as_resolved": "0.65 eV"}}, "failed": {"barrier for electrons": "an error in a change of 1.63 eV, against a bar of 0.50 and 1.60 for predicting no change"}}, "known_limit": "Against 12 measured cases on GaN and SiC, ten of this method's conduction edges were within about 0.8 eV, as often high as low. MgO's was about 3 eV too low, and that of an oxide of Al and Ti 1.5 eV too high. So a change in the barrier for electrons between insulators was no better than predicting none.", "caveats": ["By our own rule, a cell is partly crystallised if its cations' strongest Bragg peak is over half a perfect crystal's. Glassy ones have 0.15 to 0.4 of it, and some lie between.", "The hybrid's gaps of these glasses can miss those of real films by about 2 eV either way. Silica's is 9.9 eV against a measured 8.9 (Afanas'ev and Stesmans, 2000), and MgO's barriers on GaN are 2.3 eV for holes and 0.1 for electrons, against a measured 1.2 and 2.8 (Supardan and colleagues, 2019)."], "quench_ps": 14.7, "partly_crystallised": false, "density_g_cm3": 3.904, "optical_permittivity_zz": 3.1, "gap_ev": {"r2scan": 3.043, "hse06": 4.113, "dielectric_dependent_pbe0": 5.553, "dielectric_dependent_pbe0_with_vibrations": 5.196}, "cations": {"Ga": {"anions_around": 4.333, "median_bond_angstrom": 1.873}, "Mg": {"anions_around": 4.806, "median_bond_angstrom": 2.031}}, "largest_force_left_ev_angstrom": 0.023, "structure_from_learned_potential": {"lattice_angstrom": [[11.633, 0.0, 0.0], [0.0, 11.633, 0.0], [0.0, 0.0, 11.633]], "sites_fractional": [["Mg", 0.4762, 0.8682, 0.4565], ["O", 0.4045, 0.6592, 0.0741], ["Ga", 0.4123, 0.0305, 0.9377], ["O", 0.5639, 0.2867, 0.194], ["O", 0.9351, 0.3317, 0.8033], ["O", 0.8423, 0.5451, 0.8337], ["Mg", 0.2461, 0.4587, 0.7524], ["O", 0.2946, 0.383, 0.4061], ["O", 0.2511, 0.8627, 0.1607], ["Ga", 0.8131, 0.0103, 0.5396], ["Mg", 0.348, 0.3118, 0.8961], ["O", 0.5765, 0.4758, 0.05], ["Ga", 0.403, 0.194, 0.6961], ["Mg", 0.9294, 0.8701, 0.3714], ["Mg", 0.4238, 0.721, 0.6745], ["Ga", 0.2618, 0.9013, 0.7282], ["Ga", 0.0744, 0.2791, 0.7327], ["O", 0.2999, 0.1657, 0.5762], ["O", 0.7114, 0.4022, 0.3403], ["Mg", 0.9497, 0.187, 0.4363], ["O", 0.7588, 0.3826, 0.9852], ["Ga", 0.4161, 0.4931, 0.0675], ["Ga", 0.7498, 0.5108, 0.7055], ["Ga", 0.3607, 0.6793, 0.9149], ["Ga", 0.697, 0.8004, 0.606], ["O", 0.6223, 0.5029, 0.801], ["O", 0.8409, 0.8259, 0.5244], ["Mg", 0.6114, 0.1664, 0.8528], ["O", 0.5599, 0.998, 0.883], ["O", 0.3094, 0.3683, 0.0592], ["O", 0.6472, 0.0624, 0.255], ["Ga", 0.4745, 0.4832, 0.7614], ["O", 0.9122, 0.5633, 0.2398], ["O", 0.4589, 0.0578, 0.0883], ["Mg", 0.9775, 0.8496, 0.6572], ["O", 0.7634, 0.6292, 0.4285], ["O", 0.7673, 0.164, 0.507], ["O", 0.7349, 0.3938, 0.6042], ["O", 0.5496, 0.1415, 0.6858], ["Mg", 0.5952, 0.1228, 0.5176], ["Ga", 0.9818, 0.8612, 0.9595], ["Mg", 0.0141, 0.5946, 0.1107], ["Mg", 0.3952, 0.2187, 0.0995], ["O", 0.1811, 0.3306, 0.8518], ["O", 0.774, 0.1679, 0.8006], ["Mg", 0.0869, 0.6201, 0.3547], ["Mg", 0.6915, 0.2276, 0.3082], ["Mg", 0.4757, 0.0737, 0.2675], ["O", 0.3843, 0.557, 0.6576], ["O", 0.9719, 0.5263, 0.467], ["O", 0.1234, 0.307, 0.1942], ["O", 0.9679, 0.2301, 0.0241], ["O", 0.2839, 0.9446, 0.8805], ["O", 0.5032, 0.2623, 0.95], ["Mg", 0.7935, 0.7985, 0.0763], ["Ga", 0.1907, 0.1803, 0.2741], ["Mg", 0.5939, 0.6582, 0.4086], ["O", 0.2108, 0.6082, 0.4774], ["O", 0.4178, 0.4718, 0.2299], ["O", 0.54, 0.8029, 0.3218], ["O", 0.1613, 0.586, 0.2044], ["Mg", 0.1226, 0.6965, 0.7989], ["O", 0.7159, 0.686, 0.9601], ["Mg", 0.2379, 0.7062, 0.1116], ["O", 0.4724, 0.7519, 0.8354], ["Mg", 0.3547, 0.5226, 0.4908], ["Ga", 0.9698, 0.2669, 0.1711], ["Mg", 0.6666, 0.8979, 0.2661], ["O", 0.2093, 0.6986, 0.9443], ["Mg", 0.041, 0.0672, 0.6227], ["Mg", 0.6323, 0.0342, 0.0769], ["O", 0.7095, 0.1703, 0.0127], ["O", 0.9834, 0.2258, 0.6009], ["Ga", 0.7928, 0.6581, 0.2747], ["O", 0.0724, 0.7881, 0.3742], ["O", 0.83, 0.9161, 0.9574], ["O", 0.2923, 0.8841, 0.4461], ["O", 0.6454, 0.6257, 0.2287], ["O", 0.8883, 0.271, 0.299], ["O", 0.6988, 0.8535, 0.7614], ["O", 0.2394, 0.1298, 0.0347], ["O", 0.0932, 0.5378, 0.7616], ["Mg", 0.609, 0.8222, 0.9151], ["O", 0.628, 0.8607, 0.0936], ["Ga", 0.8394, 0.25, 0.928], ["Ga", 0.6316, 0.4001, 0.4778], ["Ga", 0.1847, 0.0836, 0.8894], ["Mg", 0.8201, 0.7212, 0.8242], ["O", 0.9431, 0.0192, 0.4455], ["O", 0.1625, 0.3772, 0.6223], ["O", 0.8136, 0.8168, 0.2551], ["O", 0.4652, 0.0371, 0.4333], ["O", 0.0314, 0.4685, 0.0071], ["Ga", 0.6239, 0.3073, 0.046], ["Mg", 0.2465, 0.4418, 0.2364], ["O", 0.6574, 0.96, 0.5596], ["Ga", 0.3315, 0.0199, 0.5183], ["O", 0.3983, 0.9419, 0.6495], ["O", 0.3976, 0.3468, 0.733], ["Ga", 0.888, 0.6575, 0.5273], ["O", 0.129, 0.0395, 0.2419], ["O", 0.55, 0.7494, 0.5594], ["O", 0.5556, 0.2651, 0.4382], ["Ga", 0.9844, 0.4749, 0.8604], ["Mg", 0.5316, 0.7349, 0.1649], ["O", 0.3456, 0.1449, 0.8372], ["O", 0.124, 0.1982, 0.4161], ["Ga", 0.6977, 0.5288, 0.9491], ["O", 0.1373, 0.9291, 0.6294], ["O", 0.961, 0.7455, 0.0625], ["Mg", 0.5944, 0.4672, 0.2289], ["O", 0.0804, 0.9806, 0.9799], ["O", 0.8956, 0.995, 0.6769], ["Mg", 0.8704, 0.447, 0.3568], ["Mg", 0.0923, 0.5382, 0.5852], ["Mg", 0.1369, 0.3357, 0.0158], ["Mg", 0.8238, 0.2481, 0.6544], ["Mg", 0.8037, 0.9957, 0.8144], ["O", 0.348, 0.1918, 0.262], ["Mg", 0.1741, 0.7701, 0.529], ["O", 0.2555, 0.7474, 0.7002], ["Ga", 0.183, 0.9893, 0.1006], ["O", 0.5221, 0.5109, 0.4508], ["O", 0.1004, 0.125, 0.769], ["Mg", 0.437, 0.3249, 0.331], ["Ga", 0.2146, 0.2898, 0.5038], ["O", 0.7784, 0.6586, 0.6559], ["O", 0.0256, 0.701, 0.6016], ["O", 0.3777, 0.5137, 0.8895], ["Mg", 0.1878, 0.8903, 0.3134], ["O", 0.9802, 0.7893, 0.8162], ["Mg", 0.559, 0.9676, 0.7107]]}, "structure_after_r2scan": {"lattice_angstrom": [[11.388, -0.161, -0.225], [-0.161, 11.82, 0.027], [-0.225, 0.027, 11.698]], "sites_fractional": [["Mg", 0.4802, 0.8727, 0.4548], ["O", 0.4017, 0.6535, 0.0736], ["Ga", 0.4144, 0.031, 0.9356], ["O", 0.5673, 0.2851, 0.1912], ["O", 0.932, 0.3347, 0.7999], ["O", 0.8477, 0.5487, 0.8384], ["Mg", 0.2455, 0.4585, 0.7561], ["O", 0.2927, 0.3827, 0.4072], ["O", 0.2491, 0.8616, 0.1598], ["Ga", 0.8087, 0.0131, 0.5385], ["Mg", 0.3479, 0.304, 0.8936], ["O", 0.5792, 0.4721, 0.0494], ["Ga", 0.4026, 0.1923, 0.6964], ["Mg", 0.9277, 0.8718, 0.3783], ["Mg", 0.4249, 0.7155, 0.6756], ["Ga", 0.2665, 0.9004, 0.7278], ["Ga", 0.0727, 0.2797, 0.7326], ["O", 0.2966, 0.1639, 0.5735], ["O", 0.7104, 0.4051, 0.3443], ["Mg", 0.9442, 0.1874, 0.4348], ["O", 0.764, 0.3831, 0.9851], ["Ga", 0.4154, 0.4898, 0.0656], ["Ga", 0.7529, 0.511, 0.709], ["Ga", 0.3603, 0.6749, 0.9138], ["Ga", 0.6954, 0.8013, 0.607], ["O", 0.6254, 0.5004, 0.8021], ["O", 0.84, 0.8264, 0.5284], ["Mg", 0.6146, 0.1644, 0.8545], ["O", 0.5626, 0.9985, 0.8833], ["O", 0.3149, 0.3612, 0.0515], ["O", 0.6488, 0.062, 0.2573], ["Ga", 0.4739, 0.4797, 0.7634], ["O", 0.9101, 0.5665, 0.2415], ["O", 0.4593, 0.0573, 0.0876], ["Mg", 0.9769, 0.8523, 0.6559], ["O", 0.7599, 0.6362, 0.429], ["O", 0.7651, 0.1655, 0.5043], ["O", 0.7365, 0.3953, 0.6084], ["O", 0.5519, 0.1431, 0.686], ["Mg", 0.591, 0.1268, 0.5186], ["Ga", 0.9856, 0.8538, 0.9588], ["Mg", 0.0096, 0.5898, 0.1097], ["Mg", 0.3989, 0.2183, 0.0996], ["O", 0.179, 0.3328, 0.8515], ["O", 0.7778, 0.1638, 0.8017], ["Mg", 0.0825, 0.6243, 0.3515], ["Mg", 0.6912, 0.2294, 0.3122], ["Mg", 0.4743, 0.0722, 0.2661], ["O", 0.3804, 0.5544, 0.6611], ["O", 0.9666, 0.5302, 0.4697], ["O", 0.1269, 0.309, 0.1958], ["O", 0.9731, 0.2311, 0.0243], ["O", 0.2828, 0.9424, 0.88], ["O", 0.5066, 0.2568, 0.9475], ["Mg", 0.7969, 0.7972, 0.0788], ["Ga", 0.19, 0.181, 0.2759], ["Mg", 0.5877, 0.6591, 0.4083], ["O", 0.2107, 0.6092, 0.4755], ["O", 0.4183, 0.4671, 0.2288], ["O", 0.5394, 0.8046, 0.3211], ["O", 0.1606, 0.5893, 0.2055], ["Mg", 0.1187, 0.6964, 0.787], ["O", 0.7163, 0.684, 0.9614], ["Mg", 0.2337, 0.7074, 0.1054], ["O", 0.4727, 0.7502, 0.8371], ["Mg", 0.353, 0.5205, 0.4954], ["Ga", 0.9684, 0.2735, 0.1687], ["Mg", 0.6684, 0.8992, 0.2649], ["O", 0.2067, 0.6976, 0.9367], ["Mg", 0.0428, 0.0699, 0.6234], ["Mg", 0.6346, 0.0363, 0.079], ["O", 0.7154, 0.1719, 0.0149], ["O", 0.9828, 0.2254, 0.5994], ["Ga", 0.7914, 0.66, 0.278], ["O", 0.0686, 0.7881, 0.377], ["O", 0.8306, 0.9074, 0.955], ["O", 0.2918, 0.8829, 0.4477], ["O", 0.6401, 0.6254, 0.2286], ["O", 0.8862, 0.2758, 0.2942], ["O", 0.6971, 0.8544, 0.7597], ["O", 0.2406, 0.1294, 0.032], ["O", 0.0933, 0.5364, 0.7586], ["Mg", 0.6134, 0.8251, 0.9153], ["O", 0.6293, 0.8617, 0.0933], ["Ga", 0.842, 0.2518, 0.9267], ["Ga", 0.6317, 0.4032, 0.4798], ["Ga", 0.1817, 0.0763, 0.8886], ["Mg", 0.8179, 0.7208, 0.8257], ["O", 0.937, 0.0217, 0.4444], ["O", 0.1632, 0.3784, 0.6204], ["O", 0.8155, 0.816, 0.2554], ["O", 0.4613, 0.0395, 0.4309], ["O", 0.0356, 0.4654, 0.0094], ["Ga", 0.6288, 0.3062, 0.0461], ["Mg", 0.2438, 0.4488, 0.2437], ["O", 0.6519, 0.9599, 0.5569], ["Ga", 0.3293, 0.0194, 0.518], ["O", 0.3991, 0.9511, 0.6516], ["O", 0.3975, 0.3431, 0.7338], ["Ga", 0.8859, 0.6581, 0.5321], ["O", 0.1349, 0.0374, 0.2431], ["O", 0.5446, 0.7491, 0.5577], ["O", 0.5543, 0.2677, 0.4392], ["Ga", 0.9893, 0.4741, 0.8609], ["Mg", 0.5299, 0.7359, 0.1639], ["O", 0.3435, 0.1412, 0.8337], ["O", 0.1189, 0.2005, 0.4124], ["Ga", 0.7004, 0.528, 0.9511], ["O", 0.1379, 0.9339, 0.6303], ["O", 0.965, 0.7414, 0.0631], ["Mg", 0.5965, 0.4656, 0.2257], ["O", 0.08, 0.978, 0.9807], ["O", 0.8952, 0.9961, 0.6756], ["Mg", 0.873, 0.4467, 0.3544], ["Mg", 0.095, 0.5389, 0.5836], ["Mg", 0.1396, 0.3315, 0.0155], ["Mg", 0.8229, 0.2494, 0.6556], ["Mg", 0.8127, 0.996, 0.8161], ["O", 0.3494, 0.191, 0.2604], ["Mg", 0.1753, 0.7695, 0.5279], ["O", 0.2572, 0.7498, 0.6947], ["Ga", 0.1874, 0.9922, 0.1029], ["O", 0.5217, 0.512, 0.4591], ["O", 0.0934, 0.1277, 0.773], ["Mg", 0.4336, 0.3248, 0.3316], ["Ga", 0.212, 0.2901, 0.5055], ["O", 0.7756, 0.6581, 0.6576], ["O", 0.0287, 0.7031, 0.6066], ["O", 0.3779, 0.5133, 0.888], ["Mg", 0.187, 0.8865, 0.3111], ["O", 0.98, 0.7906, 0.8137], ["Mg", 0.5629, 0.9708, 0.7109]]}, "run_times": ["r²SCAN and HSE06 on the channel's crystal in our DFT code (4 atoms): 11 s on 16 vCPUs (Intel Xeon).", "melt, quench and vibrations of the glass with PET-MAD, 6 runs (132 atoms): 2,598 to 3,046 s each on 4 vCPUs (AMD EPYC).", "r²SCAN relaxation of the glass in our DFT code, 6 runs (132 atoms): 172 to 951 s each on 16 vCPUs (AMD EPYC, Intel Xeon).", "levels of the glass in our DFT code, once with HSE06 and twice with dielectric-dependent PBE0, 6 runs (132 atoms): 370 to 1,791 s each on 16 vCPUs (AMD EPYC, Intel Xeon).", "melt and quench of the insulator on the channel with PET-MAD, 10 runs (309 atoms): 915 to 1,760 s each on 16 vCPUs (AMD EPYC, Intel Xeon).", "r²SCAN relaxation of the stack in our DFT code, 10 runs (399 atoms): 280 to 619 s each on 16 vCPUs (AMD EPYC, Intel Xeon)."]}